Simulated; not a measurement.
{"material": "A free film of rutile (P4₂/mnm) TiO2 with (001) faces, 10 layers of cations thick, in a 2×2 cell, at its crystal's own lattice, with 2 × (NH3 taken up) on each face of the cell", "series": ["A free film of rutile (P4₂/mnm) TiO2 with (001) faces, 10 layers of cations thick, in a 2×2 cell, at its crystal's own lattice, with both faces ended alike. What changes is the ending.", "A free film of rutile (P4₂/mnm) TiO2 with (001) faces, 10 layers of cations thick, in a 2×2 cell, at its crystal's own lattice, with n × (NH3 taken up) on each face of the cell. What changes is the number n."], "method": "Plane-wave PAW DFT in VASP 6.6.1, with static nuclei and a 600 eV cutoff, on a neutral periodic film of Ti40O80H12N4 with 14 Å of vacuum and a dipole correction. It was cut from the crystal's r²SCAN+rVV10 structure (indexed on a cell of 4.584, 4.584 and 2.951 Å at 90.0°, 90.0° and 90.0°), with a face of 9.168 × 9.168 Å at 90.0°. Energies are on a 1×1 k-mesh that is shifted off Γ. Levels are on a 2×2 one with Γ, which can miss a band's edge, and so are HSE06's energies, as differences from r²SCAN+rVV10's. One-shot HSE06 is HSE06's energy and levels on r²SCAN+rVV10's orbitals, without self-consistency. There is no vibrational energy, substrate or electrode. The learned potential PET-MAD, with an electrostatic term of ours, relaxed 737 arrangements of a face on 1 cut of the crystal, with the inside held, and then 48 whole films. With its steps, r²SCAN+rVV10 relaxed 6 structures, and this is the lowest that keeps the phase. The others ended +0.33, +0.37, +0.58, +1.55 and +1.59 eV from it. No larger cell was searched, and no other phase unless the film fell into it. Its cations were cut only as they can be in the face's smallest cell. Every atom was free, with no symmetry. The other functionals' values are single points on that structure and on its crystal's. By our own marks, a film keeps its phase if at most a twentieth of its middle layers' bonds break, as few are new, and as vectors they lie within 0.35 Å of the crystal's on average. A bond that moves by over 1.2 Å counts as broken.", "known_errors": ["r²SCAN+rVV10's adsorption energies of water, with no vibrations, against 10 heats measured on oxides' powders: 39% off on average (our mark is 25%), and 10 are too large in size; the changes between them are 59% off (mark 50%), and 26 of 33 go the right way. This missed our marks.", "r²SCAN+rVV10's adsorption energies of water and ammonia, with no vibrations, against 6 from thermal desorption off single faces of TiO2 and MgO: 24% off on average (our mark is 25%), and 5 are too large in size; the changes between them are 40% off (mark 50%), and 6 of 6 go the right way. This met our marks.", "r²SCAN+rVV10's surface energies with water, against 7 measured on powders: 62% off on average (our mark is 25%), and 0 are too large in size; the changes between them are 92% off (mark 50%), and 13 of 17 go the right way. This missed our marks.", "The crystals' ionisation energies in HSE06, one-shot or self-consistent, against 9 from photoemission on oxides and GaN: 7% off on average (our mark is 10%), and 3 are too large in size; the changes between them are 71% off (mark 50%), and 24 of 27 go the right way. This missed our marks.", "A search with twice the effort, from another seed, found a lower form, by over 0.02 J/m², in 3 of 34 films with an ending or moved ions that keep their phase. The largest gain was 0.09 J/m², or 8% of their mean surface energy.", "The records give the forms so found, but a film with no such start may have missed as much.", "With hydrogen on the faces, the levels depend on which of several nearly tied arrangements is lowest. In 33 of our first 94 watered films with several forms, those within 0.1 eV of each other differed by over 0.5 eV in the vacuum's step, and by up to 1.9 eV, or 30% of an ionisation energy.", "In PBEsol, Quantum ESPRESSO's energies for each area differ from VASP's by 1.1% on average, in 82 of our bare films.", "On average over the 83 of our bare TiO2 films that had both, one-shot HSE06 differs from self-consistent HSE06 by 1.2% in the energy for each area, -0.04 eV (-0.4%) in the ionisation energy and +0.40 eV (+10.1%) in the gap.", "All these functionals put the anatase, brookite and α-PbO₂-type crystals under rutile, but calorimetry has the first two 27 and 7 meV per cation over it (Ranade et al., 2002), so comparisons of TiO2's phases are biased against rutile."], "thickness_at_the_crystal's_density_nm": 1.48, "r²SCAN+rVV10_phase": "Of the 144 bonds that its middle has as cut, it has broken 0, and it has made 0 new. As vectors they lie 0.17 Å from the crystal's. The coordination there is 5.6. So it keeps its phase.", "energies": {"about": "The film's energy over that of its crystal and the gases, for the area of its two faces, so it's their mean. The cell takes up 4 NH3, as free molecules at 0 K.", "surface_energy_J_per_m2": {"r²SCAN+rVV10": 1.168, "r²SCAN": 0.983, "PBEsol": 0.86, "LDA": 1.012, "one-shot HSE06": 0.882, "spread_as_percent_of_the_main_value": 26}, "the_compound's_usual_phase": "rutile (P4₂/mnm)", "the_film's_energy_over_that_phase's_crystal_and_the_gases_meV_per_cation": {"r²SCAN+rVV10": 306.5, "r²SCAN": 257.8, "PBEsol": 225.5, "LDA": 265.5, "one-shot HSE06": 231.4}, "coverage": "2.38 × (NH3 taken up) per nm²", "energy_of_the_change_from_the_bare_film_eV": {"for": "each (NH3 taken up)", "r²SCAN+rVV10": -1.314, "r²SCAN": -1.185, "PBEsol": -1.187, "LDA": -1.511, "one-shot HSE06": -1.136, "methods_agree_on_the_sign": "yes"}}, "r²SCAN+rVV10_stress": {"about": "The film's stress beyond its crystal's, as the mean of its two faces. It's positive where a face would shrink, and x is along the cell's first axis.", "surface_stress_N_per_m": {"xx": 0.3, "yy": 0.3, "xy": -0.05}}, "levels_eV": {"the_top's_vacuum_over_the_bottom's": {"r²SCAN+rVV10": 0.0, "r²SCAN": 0.0, "PBEsol": 0.0, "LDA": 0.0}, "about_the_edges": "Against the vacuum beside each face. The film's own edges are its last filled and first empty levels, wherever in the film they lie. The crystal's edges are those of the bulk, placed by the mean potential at the middle layers' cations, so they leave out surface states and confinement.", "the_film's_own_edges": {"r²SCAN+rVV10": {"top": {"ionisation_energy": 5.58, "electron_affinity": 3.15}, "bottom": {"ionisation_energy": 5.59, "electron_affinity": 3.16}, "gap": 2.43}, "one-shot HSE06": {"top": {"ionisation_energy": 6.28, "electron_affinity": 2.25}, "bottom": {"ionisation_energy": 6.28, "electron_affinity": 2.26}, "gap": 4.03}}, "the_crystal's_edges": {"r²SCAN+rVV10": {"top": {"ionisation_energy": 5.35, "electron_affinity": 3.14}, "bottom": {"ionisation_energy": 5.36, "electron_affinity": 3.15}, "gap": 2.22}, "one-shot HSE06": {"top": {"ionisation_energy": 6.04, "electron_affinity": 2.22}, "bottom": {"ionisation_energy": 6.04, "electron_affinity": 2.23}, "gap": 3.82}}, "change_in_the_crystal's_ionisation_energy_from_the_bare_film_as_the_faces'_mean": {"r²SCAN+rVV10": -0.6, "one-shot HSE06": -0.6, "methods_agree_on_the_sign": "yes"}}, "r²SCAN+rVV10_structure": {"about": "Coordinations are Hoppe's effective ones, with their weighted bond lengths. An anion's charge is Bader's, with its hydrogens'. A face's anions are those down to 1.2 Å under its outer layer of cations.", "space_group_within_0.05_A": "P1", "its_cut_leaves_two_like_faces": true, "the_crystal": {"coordination": 6.0, "bond_A": 1.954, "bader_charge_e": 2.37, "anions": ["16 O on 3 cations at 1.95 Å, -1.18 e"]}, "layers_of_cations_from_the_top": {"coordination": [4.1, 4.6, 5.5, 5.5, 5.7, 5.7, 5.5, 5.5, 4.6, 4.1], "bond_A": [1.847, 1.902, 1.936, 1.937, 1.943, 1.942, 1.938, 1.934, 1.902, 1.845], "bader_charge_e": [2.24, 2.31, 2.34, 2.34, 2.35, 2.35, 2.35, 2.34, 2.31, 2.23]}, "spacings_between_them_A": [1.005, 1.874, 1.193, 1.746, 1.237, 1.748, 1.19, 1.88, 1.001], "their_changes_from_the_crystal's_percent": [-31.9, 27.0, -19.1, 18.4, -16.2, 18.5, -19.3, 27.4, -32.2], "each_face's_anions_and_any_foreign_ones_inside": {"top": ["2 NH3 on 1 cation at 2.20 Å, +0.09 e", "1 O on 1 cation at 1.71 Å, -1.13 e", "7 O on 2 cations at 1.85 Å, -1.13 e"], "bottom": ["2 NH3 on 1 cation at 2.21 Å, +0.09 e", "1 O on 1 cation at 1.70 Å, -1.12 e", "7 O on 2 cations at 1.85 Å, -1.13 e"]}, "cell_A": [[9.168, 0.0, 0.0], [0.0, 9.168, 0.0], [0.0, 0.0, 32.3]], "fractional_positions": {"H": "0.7314 0.6607 0.7834; 0.3374 0.2698 0.7830; 0.5656 0.6658 0.7632; 0.3341 0.4351 0.7625; 0.6762 0.5268 0.7527; 0.4726 0.3234 0.7526; 0.7778 0.5726 0.2466; 0.5711 0.7800 0.2465; 0.6819 0.9193 0.2368; 0.9173 0.6828 0.2366; 0.9131 0.5166 0.2167; 0.5160 0.9160 0.2166", "N": "0.6712 0.6387 0.7578; 0.3607 0.3292 0.7574; 0.8897 0.5774 0.2421; 0.5763 0.8920 0.2420", "O": "0.6685 0.3321 0.7382; 0.9067 0.0937 0.7110; 0.1156 0.8852 0.7096; 0.6102 0.8946 0.7072; 0.9068 0.6145 0.7071; 0.1061 0.3908 0.7071; 0.3864 0.0940 0.7069; 0.3981 0.6026 0.7063; 0.8433 0.3568 0.6613; 0.6437 0.1573 0.6612; 0.8520 0.8488 0.6608; 0.1513 0.1482 0.6607; 0.6524 0.6440 0.6604; 0.3569 0.3487 0.6601; 0.3525 0.8473 0.6574; 0.1532 0.6480 0.6574; 0.8971 0.1035 0.6161; 0.5930 0.4085 0.6154; 0.1001 0.3983 0.6154; 0.6017 0.9006 0.6153; 0.3993 0.0980 0.6152; 0.0960 0.9043 0.6152; 0.9026 0.6006 0.6151; 0.3985 0.6028 0.6134; 0.6489 0.1559 0.5693; 0.8451 0.3510 0.5690; 0.6538 0.6528 0.5688; 0.3487 0.3475 0.5687; 0.8487 0.8501 0.5682; 0.1499 0.1515 0.5677; 0.1506 0.6517 0.5672; 0.3483 0.8503 0.5670; 0.8998 0.0986 0.5241; 0.5996 0.9030 0.5235; 0.0978 0.4013 0.5233; 0.9004 0.5996 0.5232; 0.0977 0.9009 0.5232; 0.4012 0.1004 0.5230; 0.4027 0.5975 0.5225; 0.5968 0.4034 0.5220; 0.8464 0.8477 0.4769; 0.8470 0.3495 0.4769; 0.1502 0.1515 0.4769; 0.6505 0.6534 0.4769; 0.6503 0.1533 0.4766; 0.3496 0.8484 0.4761; 0.1520 0.6501 0.4759; 0.3472 0.3502 0.4757; 0.0981 0.9025 0.4325; 0.9006 0.1005 0.4324; 0.3990 0.1006 0.4318; 0.0982 0.3998 0.4317; 0.9008 0.5979 0.4311; 0.5972 0.9031 0.4309; 0.5987 0.4060 0.4304; 0.4041 0.6004 0.4301; 0.8510 0.8524 0.3861; 0.8484 0.3477 0.3845; 0.6561 0.6574 0.3844; 0.6467 0.1514 0.3844; 0.3461 0.8507 0.3843; 0.1527 0.1542 0.3842; 0.1491 0.6483 0.3841; 0.3523 0.3535 0.3836; 0.8968 0.0967 0.3421; 0.0954 0.8981 0.3421; 0.5968 0.8922 0.3394; 0.8904 0.5981 0.3393; 0.0982 0.3977 0.3388; 0.3965 0.1000 0.3388; 0.4059 0.6056 0.3381; 0.6040 0.4075 0.3381; 0.8509 0.8524 0.2932; 0.8615 0.3436 0.2926; 0.3423 0.8631 0.2926; 0.6404 0.1435 0.2925; 0.1419 0.6416 0.2924; 0.1331 0.1346 0.2898; 0.3415 0.3433 0.2880; 0.5790 0.5812 0.2605", "Ti": "0.7642 0.2362 0.7018; 0.7454 0.7429 0.7001; 0.2575 0.2550 0.6994; 0.2540 0.7464 0.6950; 0.0083 0.9934 0.6728; 0.9975 0.4978 0.6707; 0.5029 0.0029 0.6706; 0.4781 0.5226 0.6578; 0.7452 0.2556 0.6115; 0.7574 0.7534 0.6112; 0.2483 0.2447 0.6099; 0.2393 0.7614 0.6072; 0.9917 0.0100 0.5749; 0.5030 0.0007 0.5749; 0.0012 0.4966 0.5748; 0.5053 0.4913 0.5675; 0.7495 0.7495 0.5217; 0.7519 0.2489 0.5185; 0.2466 0.2468 0.5184; 0.2492 0.7515 0.5173; 0.4999 0.0000 0.4819; 0.9981 0.5011 0.4818; 0.0020 0.9975 0.4818; 0.4910 0.5014 0.4771; 0.7441 0.7461 0.4318; 0.7460 0.2497 0.4253; 0.2575 0.2592 0.4247; 0.2473 0.7484 0.4244; 0.0089 0.0134 0.3920; 0.4927 0.0036 0.3904; 0.0005 0.4934 0.3904; 0.5070 0.5045 0.3860; 0.7710 0.7725 0.3416; 0.7465 0.2516 0.3290; 0.2507 0.7474 0.3289; 0.2411 0.2426 0.3266; 0.9953 0.9957 0.3043; 0.5025 0.9929 0.3005; 0.9915 0.5040 0.3005; 0.4834 0.4859 0.2968"}}, "run_times": ["a search of the faces with the learned potential PET-MAD, 5 runs (30 to 136 atoms): 91 to 1,365 s each on 16 vCPUs (AMD EPYC, Intel Xeon).", "relaxations with the learned potential PET-MAD (136 atoms): 68 s on 8 vCPUs (AMD EPYC).", "a film's PBEsol single point in Quantum ESPRESSO (30 atoms): 217 s on 16 vCPUs (AMD EPYC).", "a crystal's PBEsol single point in Quantum ESPRESSO (6 atoms): 32 s on 8 vCPUs (AMD EPYC)."]}